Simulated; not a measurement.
{"material": "A free film of tetragonal (P4₂/nmc) ZrO2 with (101) faces, 6 layers of cations thick, at its crystal's own lattice, bare, doped with 1 × (1 La for Zr and 1 F for O) in the cell", "series": ["A free film of tetragonal (P4₂/nmc) ZrO2 with (101) faces, 6 layers of cations thick, at its crystal's own lattice, bare, doped with 1 × (a dopant's neutral group) in the cell. What changes is the dopant.", "A free film of a compound in the phase tetragonal (P4₂/nmc) with (101) faces, 6 layers of cations thick, at its crystal's own lattice, bare, doped with 1 × (1 La for the host's cation and 1 F for O) in the cell. What changes is the compound.", "A free film of ZrO2, 6 layers of cations thick, with 4 in each, at its crystal's own lattice, doped with 1 × (1 La for Zr and 1 F for O) in the cell. What changes is the phase and its face."], "method": "Plane-wave PAW DFT in VASP 6.6.1, with static nuclei and a 600 eV cutoff, on a neutral periodic film of Zr23LaO47F with 14 Å of vacuum and a dipole correction. It was cut from the crystal's r²SCAN+rVV10 structure (indexed on a cell of 3.595, 3.595 and 5.204 Å at 90.0°, 90.0° and 90.0°), with a face of 7.189 × 7.275 Å at 60.4°. Energies are on a 1×2 k-mesh that is shifted off Γ. Levels are on a 2×2 one with Γ, which can miss a band's edge, and so are HSE06's energies, as differences from r²SCAN+rVV10's. One-shot HSE06 is HSE06's energy and levels on r²SCAN+rVV10's orbitals, without self-consistency. There is no vibrational energy, substrate or electrode. The cell has 24 cation sites, 4 in each layer, so the dopants aren't dilute. At each depth the learned potential PET-MAD, with an electrostatic term of ours, searched their sites and surroundings, from the undoped film's r²SCAN+rVV10 structure. The dopants stay in the named layers of cations, or for an anion beside them, and anything that only balances their charge may lie about a layer further. The middle is only 2 layers under a face's, so it isn't the bulk. It is both central layers, which dopants may share, so the sign of the vacuum's step there can depend on which the search took. r²SCAN+rVV10 relaxed the lowest few, with every atom free and steps from PET-MAD, and the other functionals' values are single points on the lowest that keeps the phase, or failing that the lowest. For the solution energy the undoped film takes up 1 cation of hexagonal La2O3 and 1 HF and gives off 1 cation of monoclinic ZrO2 and 0.5 H2O, with molecules as free ones at 0 K. By our own mark, a doped film keeps its phase if the bonds of the half of its cations that lie furthest from the dopants are, as vectors, within 0.16 Å of the undoped film's on average.", "known_errors": ["r²SCAN+rVV10's segregation energies, against 4 estimated from annealed surfaces (Y in ZrO2 and Al2O3, Ca in MgO and Mg in Al2O3): 143% off on average (our mark is 50%), and 3 are too large in size; 4 of 4 have the right sign. This missed our marks. Their trends across dopants, and the solution energies, are unchecked.", "The crystals' ionisation energies in HSE06, one-shot or self-consistent, against 9 from photoemission on oxides and GaN: 7% off on average (our mark is 10%), and 3 are too large in size; the changes between them are 71% off (mark 50%), and 24 of 27 go the right way. This missed our marks.", "A search with twice the effort, from another seed, found a lower form, by over 0.05 eV a cell, in 3 of 35 of the dopants' depths that keep their phase. The largest gain was 1.05 eV a cell, or 70% of their mean solution energy.", "In PBEsol, Quantum ESPRESSO's energies for each area differ from VASP's by 1.1% on average, in 82 of our bare films.", "On average over the 319 of our bare ZrO2 films that had both, one-shot HSE06 differs from self-consistent HSE06 by 0.2% in the energy for each area, +0.05 eV (+0.6%) in the ionisation energy and +0.12 eV (+2.4%) in the gap.", "A dopant's own empty level may be further off. One-shot gaps are wider than self-consistent ones by 10% in TiO2, 32% in CeO2, and within 5% of them in our other compounds that had both.", "A doped film often has several nearly tied forms, and which is lowest can change the vacuum's step by 1 eV, or as much as its whole size."], "thickness_at_the_crystal's_density_nm": 1.77, "segregation_energy_eV_per_La": {"about": "The film's energy with the dopants there, over that with them in its middle.", "in the top layer": {"r²SCAN+rVV10": -2.027, "r²SCAN": -1.944, "PBEsol": -1.945, "LDA": -2.13, "one-shot HSE06": -2.003, "methods_agree_on_the_sign": "yes"}, "in the second layer": {"r²SCAN+rVV10": -0.344, "r²SCAN": -0.33, "PBEsol": -0.408, "LDA": -0.509, "one-shot HSE06": -0.428, "methods_agree_on_the_sign": "yes"}}, "about_the_edges": "Against the vacuum beside each face. The film's own edges are its last filled and first empty levels, wherever in the film they lie.", "the_undoped_film's_own_edges_eV": {"r²SCAN+rVV10": {"top": {"ionisation_energy": 7.14, "electron_affinity": 2.93}, "bottom": {"ionisation_energy": 7.14, "electron_affinity": 2.93}, "gap": 4.21}, "one-shot HSE06": {"top": {"ionisation_energy": 7.88, "electron_affinity": 2.45}, "bottom": {"ionisation_energy": 7.88, "electron_affinity": 2.45}, "gap": 5.44}}, "about_the_sites": "Coordinations are Hoppe's effective ones, with their weighted bond lengths, and charges are Bader's.", "with_the_dopants": {"in the top layer": {"search": "PET-MAD relaxed 607 starts, of which 6 left the phase, and r²SCAN+rVV10 relaxed 3. Of PET-MAD's starts, 1 came from the forms that like dopants or hosts take. The others ended +0.00 and +0.07 eV from this one.", "r²SCAN+rVV10_change_in_the_bonds_far_from_them_A": 0.01, "that_change_in_each_layer_from_the_top_A": [0.36, 0.12, 0.04, 0.01, 0.01, 0.01], "solution_energy_eV_per_La": {"r²SCAN+rVV10": -2.761, "r²SCAN": -2.728, "PBEsol": -2.655, "LDA": -2.91, "one-shot HSE06": -2.759, "methods_agree_on_the_sign": "yes"}, "change_from_the_undoped_film_in_the_top's_vacuum_over_the_bottom's_eV": {"r²SCAN+rVV10": -0.42, "r²SCAN": -0.42, "PBEsol": -0.41, "LDA": -0.41}, "the_film's_own_edges_eV": {"r²SCAN+rVV10": {"top": {"ionisation_energy": 6.72, "electron_affinity": 2.48}, "bottom": {"ionisation_energy": 7.15, "electron_affinity": 2.91}, "gap": 4.24}, "one-shot HSE06": {"top": {"ionisation_energy": 7.46, "electron_affinity": 2.0}, "bottom": {"ionisation_energy": 7.89, "electron_affinity": 2.42}, "gap": 5.47}}, "r²SCAN+rVV10_sites": [{"what": "La", "depth_under_the_top_layer_A": -0.32, "coordination": 6.9, "bond_A": 2.466, "bader_charge_e": 2.2}, {"what": "F", "depth_under_the_top_layer_A": -1.11, "distances_to_those_before_A": [3.65], "as": "1 F on 2 cations at 2.25 Å, -0.81 e"}]}, "in the second layer": {"search": "PET-MAD relaxed 576 starts, of which 12 left the phase, and r²SCAN+rVV10 relaxed 3. Of PET-MAD's starts, 4 came from the forms that like dopants or hosts take. The others ended +0.00 and +0.05 eV from this one.", "r²SCAN+rVV10_change_in_the_bonds_far_from_them_A": 0.03, "that_change_in_each_layer_from_the_top_A": [0.58, 0.42, 0.1, 0.03, 0.02, 0.04], "solution_energy_eV_per_La": {"r²SCAN+rVV10": -1.079, "r²SCAN": -1.114, "PBEsol": -1.118, "LDA": -1.289, "one-shot HSE06": -1.185, "methods_agree_on_the_sign": "yes"}, "change_from_the_undoped_film_in_the_top's_vacuum_over_the_bottom's_eV": {"r²SCAN+rVV10": 0.29, "r²SCAN": 0.29, "PBEsol": 0.25, "LDA": 0.26}, "the_film's_own_edges_eV": {"r²SCAN+rVV10": {"top": {"ionisation_energy": 6.8, "electron_affinity": 3.19}, "bottom": {"ionisation_energy": 6.51, "electron_affinity": 2.9}, "gap": 3.62}, "one-shot HSE06": {"top": {"ionisation_energy": 7.56, "electron_affinity": 2.7}, "bottom": {"ionisation_energy": 7.27, "electron_affinity": 2.41}, "gap": 4.86}}, "r²SCAN+rVV10_sites": [{"what": "La", "depth_under_the_top_layer_A": 2.92, "coordination": 7.9, "bond_A": 2.448, "bader_charge_e": 2.16}, {"what": "F", "depth_under_the_top_layer_A": 1.12, "distances_to_those_before_A": [3.3], "as": "1 F on 3 cations at 2.29 Å, -0.82 e"}]}, "in the middle": {"search": "PET-MAD relaxed 727 starts, of which 342 left the phase, and r²SCAN+rVV10 relaxed 5. Of PET-MAD's starts, 4 came from the forms that like dopants or hosts take. The others ended +0.12, +0.18, +0.18 and +0.18 eV from this one.", "r²SCAN+rVV10_change_in_the_bonds_far_from_them_A": 0.12, "that_change_in_each_layer_from_the_top_A": [0.06, 0.05, 0.13, 0.29, 0.22, 0.25], "solution_energy_eV_per_La": {"r²SCAN+rVV10": -0.734, "r²SCAN": -0.784, "PBEsol": -0.71, "LDA": -0.78, "one-shot HSE06": -0.757, "methods_agree_on_the_sign": "yes"}, "change_from_the_undoped_film_in_the_top's_vacuum_over_the_bottom's_eV": {"r²SCAN+rVV10": 0.22, "r²SCAN": 0.22, "PBEsol": 0.2, "LDA": 0.2}, "the_film's_own_edges_eV": {"r²SCAN+rVV10": {"top": {"ionisation_energy": 7.16, "electron_affinity": 3.05}, "bottom": {"ionisation_energy": 6.94, "electron_affinity": 2.83}, "gap": 4.11}, "one-shot HSE06": {"top": {"ionisation_energy": 7.91, "electron_affinity": 2.54}, "bottom": {"ionisation_energy": 7.69, "electron_affinity": 2.32}, "gap": 5.36}}, "r²SCAN+rVV10_sites": [{"what": "La", "depth_under_the_top_layer_A": 8.95, "coordination": 7.9, "bond_A": 2.435, "bader_charge_e": 2.16}, {"what": "F", "depth_under_the_top_layer_A": 8.06, "distances_to_those_before_A": [3.74], "as": "1 F on 3 cations at 2.26 Å, -0.81 e"}]}}, "r²SCAN+rVV10_structure_with_the_dopants_in_the_top_layer": {"cell_A": [[7.189, 0.0, 0.0], [3.595, 6.325, 0.0], [0.0, 0.0, 30.7]], "fractional_positions": {"F": "0.6744 0.6539 0.7726", "O": "0.5760 0.2924 0.7637; 0.1330 0.2926 0.7636; 0.1449 0.7114 0.7605; 0.3312 0.9156 0.7213; 0.7550 0.9161 0.7210; 0.7859 0.4293 0.7063; 0.2924 0.4171 0.7033; 0.9515 0.6230 0.6651; 0.4265 0.6234 0.6651; 0.9748 0.0523 0.6634; 0.4617 0.0776 0.6590; 0.6141 0.2872 0.6191; 0.0999 0.2874 0.6190; 0.6363 0.7290 0.6119; 0.1325 0.7359 0.6084; 0.7666 0.9547 0.5720; 0.2799 0.9546 0.5720; 0.3070 0.3872 0.5630; 0.8021 0.3966 0.5605; 0.9430 0.6193 0.5232; 0.4385 0.6195 0.5232; 0.9739 0.0535 0.5147; 0.4742 0.0527 0.5137; 0.6124 0.2804 0.4755; 0.1082 0.2804 0.4755; 0.6438 0.7132 0.4665; 0.1419 0.7168 0.4655; 0.2797 0.9429 0.4275; 0.7782 0.9430 0.4274; 0.3115 0.3780 0.4182; 0.8111 0.3787 0.4177; 0.4479 0.6038 0.3791; 0.9487 0.6037 0.3791; 0.9796 0.0417 0.3707; 0.4789 0.0431 0.3701; 0.6174 0.2678 0.3303; 0.1165 0.2679 0.3303; 0.6456 0.7083 0.3221; 0.1458 0.7084 0.3221; 0.7839 0.9305 0.2846; 0.2842 0.9307 0.2845; 0.3171 0.3678 0.2765; 0.8168 0.3682 0.2763; 0.9539 0.5930 0.2339; 0.4537 0.5932 0.2339; 0.9778 0.0402 0.2274; 0.4784 0.0405 0.2274", "La": "0.9553 0.0910 0.7470", "Zr": "0.9655 0.5869 0.7334; 0.4489 0.5870 0.7334; 0.4350 0.1318 0.7324; 0.7851 0.4310 0.6401; 0.7879 0.9265 0.6400; 0.2871 0.9266 0.6399; 0.2836 0.4340 0.6351; 0.6231 0.7548 0.5433; 0.6267 0.2512 0.5432; 0.1229 0.2514 0.5432; 0.1224 0.7560 0.5416; 0.4619 0.5779 0.4471; 0.9610 0.5779 0.4471; 0.4598 0.0811 0.4465; 0.9594 0.0819 0.4461; 0.7988 0.9032 0.3516; 0.2990 0.9032 0.3516; 0.2961 0.4096 0.3498; 0.7957 0.4103 0.3496; 0.1383 0.2276 0.2580; 0.6385 0.2270 0.2580; 0.1287 0.7428 0.2541; 0.6285 0.7431 0.2540"}}, "run_times": ["a crystal's r²SCAN+rVV10 relaxation in VASP, with steps from PET-MAD, 2 runs (12 atoms): 274 to 305 s each on 16 vCPUs (AMD EPYC).", "a search of the faces with the learned potential PET-MAD, 2 runs (72 atoms): 197 to 273 s each on 16 vCPUs (Intel Xeon).", "a film's r²SCAN+rVV10 relaxation in VASP, with steps from PET-MAD, 21 runs (72 atoms): 1,005 to 3,264 s each on 16 vCPUs (AMD EPYC, Intel Xeon).", "a search of the dopants' sites with the learned potential PET-MAD, 12 runs (72 atoms): 242 to 1,030 s each on 32 vCPUs (AMD EPYC, Intel Xeon).", "a search of the dopants' sites with the learned potential PET-MAD, 3 runs (72 atoms): 59 to 144 s each on 8 vCPUs (AMD EPYC).", "a film's single points in VASP, in r²SCAN+rVV10, r²SCAN, PBEsol and the LDA, with Bader's charges by critic2, 4 runs (72 atoms): 1,569 to 3,012 s each on 16 vCPUs (AMD EPYC).", "a film's one-shot HSE06 single point in VASP, after one in r²SCAN+rVV10, 4 runs (72 atoms): 1,350 to 2,676 s each on 32 vCPUs (AMD EPYC, Intel Xeon).", "a crystal's single points in VASP, in r²SCAN+rVV10, r²SCAN, PBEsol and the LDA, with Bader's charges by critic2, 2 runs (5 to 12 atoms): 186 to 263 s each on 8 vCPUs (AMD EPYC).", "a crystal's one-shot HSE06 single point in VASP, after one in r²SCAN+rVV10, 3 runs (5 to 12 atoms): 155 to 312 s each on 8 vCPUs (AMD EPYC).", "a crystal's r²SCAN+rVV10 relaxation in VASP, with steps from PET-MAD (5 atoms): 461 s on 8 vCPUs (AMD EPYC).", "a crystal's single points in VASP, in r²SCAN+rVV10, r²SCAN, PBEsol and the LDA, with Bader's charges by critic2 (12 atoms): 179 s on 16 vCPUs (AMD EPYC).", "a molecule's r²SCAN+rVV10 relaxation in VASP, and its single points in the other functionals, 2 runs (2 to 3 atoms): 457 to 496 s each on 16 vCPUs (AMD EPYC)."]}